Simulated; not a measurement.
{"formula": "Ca2CrReO6", "space_group": "P2_1/c", "property": "Bader charges", "method": {"name": "r²SCAN+U (U = 1 eV on Cr), with Bader's analysis of the density", "program": "our DFT code", "known_error": "In our tests on over 100 crystals, our DFT code's and VASP's mean charges of an element differed by 0.01 e in the median, and by about 0.3 e at most, in perchlorates, where our DFT code's match a calculation with all the electrons."}, "notes": ["A Bader charge is not an oxidation state: in a salt it's usually smaller, and in an alloy it also counts how the atoms share the space.", "Our own script averages the atoms' charges, and gives any maximum of the density on a bond between two like atoms of a non-metal or metalloid to those atoms.", "Electrons between the atoms, as in an electride, count as an atom's unless the density has a maximum there.", "The values leave out spin–orbit coupling.", "The remaining notes are on the crystal's structure and ground state.", "The ground state's two gaps alone don't show whether spin–orbit coupling has inverted the bands.", "The magnetic orders were compared without spin–orbit coupling, which is strong on Re, and can change which is lowest.", "r²SCAN+U can choose the wrong magnetic order, or give one to a crystal that really has none."], "caution": "The crystal's structure or ground state is in some doubt; see the notes after the results.", "values": {"mean_charges_e": {"Ca": 1.6, "Cr": 1.89, "Re": 2.53, "O": -1.27}, "mean_basin_volumes_Å3": {"Ca": 11.2, "Cr": 7.5, "Re": 10.1, "O": 12.0}}, "structure": {"cell": {"a": 5.36, "b": 5.507, "c": 9.306, "beta": 125.23}, "sites": [["Ca", "4e", 0.2388, 0.0477, 0.7502], ["Cr", "2a", 0, 0, 0], ["Re", "2d", 0.5, 0, 0.5], ["O", "4e", 0.1667, 0.204, 0.4592], ["O", "4e", 0.249, 0.7055, 0.4553], ["O", "4e", 0.3328, 0.0218, 0.2527]], "relaxed_in": "r²SCAN+U (U = 1 eV on Cr)", "starting_structure": "a calculated one from the Materials Cloud three-dimensional crystals database, as copied in the data set Massive Atomic Diversity"}, "ground_state": {"method": "r²SCAN+U", "program": "our DFT code", "energy_above_hull_meV_per_atom": 1, "magnetic_order": "ferrimagnetic"}, "notes_on_the_results": {"notes": ["The remaining notes are on the crystal's structure and ground state.", "The crystal comes out as a metal with its U, which suits insulators: a U favours moments, and an order of charges or orbitals that would open a gap can be missed."]}, "run_times": {"this_property": ["Our DFT code, r²SCAN+U single point with Bader charges (20 atoms, 392 k-points, spin-polarised): 77 s on 16 vCPUs (AMD EPYC)."]}}